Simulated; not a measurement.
{"series": "Core levels of the products of the adsorption of oxidants on Si(100)-(2×1), with one OH and one H on each dimer, and every OH on the same side of the row", "what_changes": "the oxidant", "about": "These values are gathered from the members' own records, and the series may have further members that aren't given here. A pair of members is compared in the methods that have both. The methods disagree on it if two put it in opposite orders, each by more than any stated margin, and it's otherwise too close to tell if one is within that margin. Signs are counted likewise. A percentage is null where the mean size is within the margin. Agreement between methods doesn't show that they're right.", "quantities": [{"quantity": "O 1s binding energy from the clean face's vacuum level, in eV", "methods_and_checks": ["Plane-wave PAW DFT in VASP 6.6.1, as the difference of total energies with and without a core hole, corrected on a surface for the hole's periodic images. Each functional takes the same structure, which r²SCAN+rVV10 in our DFT code relaxed, mostly from a learned potential's proposal. Each element's binding energies are tied to one measured line, so the functionals' agreement on their size shows little, and it's their changes between members that test them. The runs have a frozen core, and on our test molecules r²SCAN's 2p shifts of Al, Si, P and S were on average 6 to 7% larger than all-electron PySCF's, by up to 0.6 eV, and some metals' were off by as large a share or more. A small shift whose initial- and final-state parts nearly cancel can be off by a larger one. A member with unlike atoms of an element gives the sort that its note names. Unless the quantity names an element, that atom can be of another element from one member to the next, as the one that binds comes first. Outside metals each face has its own zero, its vacuum level, so a change of binding energy between faces includes that of their potentials, and spectra wouldn't show it as it stands. Members can differ in their site and coverage, and their own records have the known errors."], "members": [{"member": "H2O2", "note": "1s of O in OH, bonded to H, and to Si of the surface; the mean of 1 at 536.62 and 1 at 537.26 in r²SCAN", "r²SCAN": 536.94, "HSE06": 536.89, "PBEsol": 536.91}, {"member": "N2O", "note": "1s of O, bonded to 2 Si of the surface", "r²SCAN": 535.75, "HSE06": 535.71, "PBEsol": 535.78}, {"member": "CO2", "note": "1s of O in CO2, bonded to C, and to Si of the surface", "r²SCAN": 536.61, "HSE06": 536.61, "PBEsol": 536.63}], "agreement": {"margin": 0.1, "all methods": {"on_each_member's_sign": {"agree": 3, "disagree": 0}, "on_each_pair's_order": {"agree": 3, "disagree": 0}}, "HSE06 against r²SCAN": {"on_each_member's_sign": {"agree": 3, "disagree": 0}, "on_each_pair's_order": {"agree": 3, "disagree": 0}, "mean_difference": -0.03, "mean_absolute_difference_as_percent_of_the_mean_size": 0.0, "mean_absolute_difference_in_changes_between_members_as_percent_of_their_mean_size": 4.2}, "PBEsol against r²SCAN": {"on_each_member's_sign": {"agree": 3, "disagree": 0}, "on_each_pair's_order": {"agree": 3, "disagree": 0}, "mean_difference": 0.00667, "mean_absolute_difference_as_percent_of_the_mean_size": 0.0, "mean_absolute_difference_in_changes_between_members_as_percent_of_their_mean_size": 5.0}}}, {"quantity": "shift of the named atom's line from the free molecule's, in eV", "methods_and_checks": ["Plane-wave PAW DFT in VASP 6.6.1, as the difference of total energies with and without a core hole, corrected on a surface for the hole's periodic images. Each functional takes the same structure, which r²SCAN+rVV10 in our DFT code relaxed, mostly from a learned potential's proposal. Each element's binding energies are tied to one measured line, so the functionals' agreement on their size shows little, and it's their changes between members that test them. The runs have a frozen core, and on our test molecules r²SCAN's 2p shifts of Al, Si, P and S were on average 6 to 7% larger than all-electron PySCF's, by up to 0.6 eV, and some metals' were off by as large a share or more. A small shift whose initial- and final-state parts nearly cancel can be off by a larger one. A member with unlike atoms of an element gives the sort that its note names. Unless the quantity names an element, that atom can be of another element from one member to the next, as the one that binds comes first. Outside metals each face has its own zero, its vacuum level, so a change of binding energy between faces includes that of their potentials, and spectra wouldn't show it as it stands. Members can differ in their site and coverage, and their own records have the known errors."], "members": [{"member": "H2O2", "note": "1s of O in OH, bonded to H, and to Si of the surface; the mean of 1 at -4.26 and 1 at -3.62 in r²SCAN; counted from free H2O2's O bonded to H and O", "r²SCAN": -3.94, "HSE06": -4.01, "PBEsol": -4.06}, {"member": "N2O", "note": "1s of O, bonded to 2 Si of the surface; counted from free N2O's O bonded to N", "r²SCAN": -6.05, "HSE06": -5.98, "PBEsol": -6.04}, {"member": "CO2", "note": "1s of O in CO2, bonded to C, and to Si of the surface; counted from free CO2's O bonded to C", "r²SCAN": -4.83, "HSE06": -4.81, "PBEsol": -4.8}], "agreement": {"margin": 0.1, "all methods": {"on_each_member's_sign": {"agree": 3, "disagree": 0}, "on_each_pair's_order": {"agree": 3, "disagree": 0}}, "HSE06 against r²SCAN": {"on_each_member's_sign": {"agree": 3, "disagree": 0}, "on_each_pair's_order": {"agree": 3, "disagree": 0}, "mean_difference": 0.00667, "mean_absolute_difference_as_percent_of_the_mean_size": 1.1, "mean_absolute_difference_in_changes_between_members_as_percent_of_their_mean_size": 6.6}, "PBEsol against r²SCAN": {"on_each_member's_sign": {"agree": 3, "disagree": 0}, "on_each_pair's_order": {"agree": 3, "disagree": 0}, "mean_difference": -0.0267, "mean_absolute_difference_as_percent_of_the_mean_size": 1.1, "mean_absolute_difference_in_changes_between_members_as_percent_of_their_mean_size": 7.1}}}, {"quantity": "shift from the substrate's own line, of a surface atom that the species has changed, in eV", "methods_and_checks": ["Plane-wave PAW DFT in VASP 6.6.1, as the difference of total energies with and without a core hole, corrected on a surface for the hole's periodic images. Each functional takes the same structure, which r²SCAN+rVV10 in our DFT code relaxed, mostly from a learned potential's proposal. Each element's binding energies are tied to one measured line, so the functionals' agreement on their size shows little, and it's their changes between members that test them. The runs have a frozen core, and on our test molecules r²SCAN's 2p shifts of Al, Si, P and S were on average 6 to 7% larger than all-electron PySCF's, by up to 0.6 eV, and some metals' were off by as large a share or more. A small shift whose initial- and final-state parts nearly cancel can be off by a larger one. A member with unlike atoms of an element gives the sort that its note names. Unless the quantity names an element, that atom can be of another element from one member to the next, as the one that binds comes first. Outside metals each face has its own zero, its vacuum level, so a change of binding energy between faces includes that of their potentials, and spectra wouldn't show it as it stands. Members can differ in their site and coverage, and their own records have the known errors."], "members": [{"member": "H2O2", "note": "2p3/2 of surface Si bonded to O and Si, and to 2 O of the species", "r²SCAN": 2.68, "HSE06": 2.62, "PBEsol": 2.41}, {"member": "N2O", "note": "2p3/2 of surface Si bonded to O and 2 Si, and to O of the species", "r²SCAN": 1.71, "HSE06": 1.67, "PBEsol": 1.52}, {"member": "CO2", "note": "2p3/2 of surface Si bonded to O and 2 Si, and to O of the species", "r²SCAN": 1.8, "HSE06": 1.78, "PBEsol": 1.61}], "agreement": {"margin": 0.1, "all methods": {"on_each_member's_sign": {"agree": 3, "disagree": 0}, "on_each_pair's_order": {"agree": 2, "disagree": 0, "too_close_to_tell": 1}}, "HSE06 against r²SCAN": {"on_each_member's_sign": {"agree": 3, "disagree": 0}, "on_each_pair's_order": {"agree": 2, "disagree": 0, "too_close_to_tell": 1}, "mean_difference": -0.04, "mean_absolute_difference_as_percent_of_the_mean_size": 1.9, "mean_absolute_difference_in_changes_between_members_as_percent_of_their_mean_size": 4.1}, "PBEsol against r²SCAN": {"on_each_member's_sign": {"agree": 3, "disagree": 0}, "on_each_pair's_order": {"agree": 2, "disagree": 0, "too_close_to_tell": 1}, "mean_difference": -0.217, "mean_absolute_difference_as_percent_of_the_mean_size": 10.5, "mean_absolute_difference_in_changes_between_members_as_percent_of_their_mean_size": 8.2}}}]}